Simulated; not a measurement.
{"formula": "Y3GeO7", "space_group": "C222_1", "property": "lattice thermal conductivity", "of": {"temperature_K": 300}, "method": {"name": "harmonic phonons by finite displacements in r²SCAN", "program": "Our DFT code for the forces and phonopy 4.13 for the interpolation, with our own scripts for the force constants and sums", "known_error": "In our tests of r²SCAN, 11 of 136 crystals with a measured structure had an imaginary mode, and in 7 crystals whose lowest mode was at 20i to 73i cm⁻¹, VASP's lay within 9 cm⁻¹ of it."}, "notes": ["Wavevectors q are in the reciprocal axes of the conventional cell. After ≡ comes the shortest equivalent one.", "The remaining notes are on the crystal's structure and ground state.", "Where the moments lie on non-metals, the gap in r²SCAN can be far narrower than a hybrid functional's.", "r²SCAN can choose the wrong magnetic order, or give one to a crystal that really has none."], "caution": "Some of these results are doubtful; see the notes after them.", "values": {"conductivity_W_per_m_K": null}, "structure": {"cell": {"a": 7.468, "b": 10.108, "c": 7.345}, "sites": [["Y", "4a", 0.0271, 0, 0], ["Y", "8c", 0.2289, 0.272, 0.7549], ["Ge", "4a", 0.4863, 0, 0], ["O", "4b", 0, 0.134, 0.25], ["O", "4b", 0, 0.5609, 0.25], ["O", "4b", 0, 0.8625, 0.25], ["O", "8c", 0.189, 0.3874, 0.0317], ["O", "8c", 0.1964, 0.3749, 0.4744]], "relaxed_in": "r²SCAN", "starting_structure": "a calculated one from the Alexandria database"}, "ground_state": {"method": "r²SCAN", "program": "our DFT code", "energy_above_hull_meV_per_atom": 92, "magnetic_order": "ferromagnetic", "kind_of_order_is_decided_in_this_method": false}, "notes_on_the_results": {"notes": ["No conductivity was calculated, since the Boltzmann equation needs every phonon to be real.", "There are imaginary modes at 1 of the 6 wavevectors that were calculated. The lowest calculated mode is 47i cm⁻¹ at the zone-boundary point q = (1, 0, 0) ≡ (0, 1, 0). It has 66% of its kinetic energy on O and 34% on Y. O moves furthest. So the crystal would distort at 0 K, unless zero-point motion prevents it. Heat can make such a structure stable, which harmonic phonons can't show.", "The remaining notes are on the crystal's structure and ground state.", "The magnetic order is undecided, since the lowest states are too close to rank with confidence.", "The gap depends on the order: in r²SCAN and on the same k-points, another state, with opposed spins and no net moment, has a gap that is 0.09 eV wider."]}, "run_times": {"this_property": ["Our DFT code, r²SCAN single point, 158 runs (spin-polarised): from 39 s (22 atoms, 256 k-points) to 3.3 min (44 atoms, 128 k-points) on 16 vCPUs, summing to 6.0 h.", "Our DFT code, PBEsol single point (22 atoms, 36 k-points, spin-polarised): 14 s on 4 vCPUs (AMD EPYC).", "Our DFT code, PBEsol relaxation, 2 runs (22 atoms, 144 k-points, spin-polarised): 2.0 min (11 steps) and 3.0 min (9 steps) on 4 vCPUs.", "Our DFT code, PBEsol relaxation (22 atoms, 144 k-points, spin-polarised, 5 steps): 37 s on 16 vCPUs (AMD EPYC).", "Our DFT code, PBEsol relaxation (22 atoms, 384 k-points, spin-polarised, 3 steps): 5 s on one H100 GPU.", "Our DFT code, PBEsol single point with band energies, 3 runs (22 atoms, 384 k-points, spin-polarised): from 81 s (bands at 16 k-points) to 2.4 min (bands at 11 k-points) on 4 vCPUs, summing to 6.0 min.", "phonopy, phonon spectrum and thermal properties from given force constants (22 atoms): 2 s on 4 vCPUs (AMD EPYC).", "phonopy, phonon density of states from given force constants (22 atoms): 2 s on 4 vCPUs (AMD EPYC).", "Together these used 96 vCPU-hours and 5 s of an H100."]}}